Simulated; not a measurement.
{"formula": "CdZnS2", "space_group": "P-4m2", "property": "point defect", "of": {"defect": "Yb on Cd's site"}, "method": {"name": "r²SCAN supercell at one k-point, searched from several starting structures in PBEsol, corrected for its size, and set against HSE06's band edges", "program": "VASP 6.6.1, with our DFT code for the band edges and the permittivity, and pydefect 0.10.1 for the correction", "known_error": "Levels of a 4f shell weren't checked against measurement, but in r²SCAN Eu's lay 1.1 and 2.9 eV nearer the valence band, in two crystals, than an empirical model of spectra puts them; formation energies were 0.5 eV off for Schottky and Frenkel pairs, nearly all in halides, and a like calculation of neutral oxygen vacancies was 0.8 eV off."}, "notes": ["Charges from +4 to −2 were calculated, in a supercell of 48 atoms whose images lie 10.5 Å apart. There, at one k-point, VASP relaxed 18 defect structures with PBEsol, and then, with r²SCAN, the best at each charge that the defect held. A relaxation stops, often at its first step in the second functional, once it is predicted to gain under 4 meV more in the first or 8 meV in the second, and that gain is counted. One that runs out of steps may have up to 50 meV left. The size correction (after Kumagai and Oba) uses a static permittivity of 8.8 to 9.1 by axis.", "An electron that might trap itself beside it wasn't sought. Only the nearest neighbours are listed, so longer bonds may be left out.", "The remaining notes are on the crystal's structure and ground state.", "The gap in r²SCAN is typically 20 to 30% too narrow, by our tests."], "caution": "Some of these results are doubtful; see the notes after them.", "values": {"stable_charges": null, "transition_levels": null, "formation_energy_with_fermi_level_at_valence_band_top_eV": null, "formation_energy_with_fermi_level_in_mid_gap_eV": null}, "structure": {"cell": {"a": 3.953, "c": 5.709}, "sites": [["Cd", "1a", 0, 0, 0], ["Zn", "1c", 0.5, 0.5, 0.5], ["S", "2g", 0, 0.5, 0.276]], "relaxed_in": "r²SCAN", "starting_structure": "a calculated one from the Materials Project"}, "ground_state": {"method": "r²SCAN", "program": "our DFT code", "energy_above_hull_meV_per_atom": 20, "magnetic_order": "none"}, "notes_on_the_results": {"notes": ["The band edges are HSE06's, by our DFT code, 2.5 eV apart. Aligned by the mean electrostatic potential, HSE06's valence-band top lies 0.42 eV below r²SCAN's, and its conduction-band bottom 0.20 eV above r²SCAN's, whose gap is 1.92 eV with the supercell's settings. Unless it is said below, a deep level stays put while those edges move, so its depth changes by that edge's shift.", "The defect's levels aren't settled, since at a charge of +1 a run didn't finish or didn't settle.", "The study goes on without counting those runs of the defect, so none of the numbers below is settled. As the Fermi level rises through the gap, the defect's charge goes from +1 to 0. (+1/0) lies 1.14 eV above the valence-band top and 1.40 eV below the conduction-band bottom.", "At a charge of 0, it has 4 S at 2.61 Å, where Cd had 4 S at 2.53 Å. At a charge of +1, with one unpaired electron and 76% of the atoms' spin on one Yb, it has 4 S at 2.57 Å, where Cd had 4 S at 2.53 Å.", "Formation energy, not settled: 1.06 eV with the Fermi level in mid-gap (−0.08 eV at the valence-band top and 1.06 eV at the conduction-band bottom), under the conditions of growth that favour the defect most, with chemical potentials, counted from the elements at 0 K, of −3.30 eV for Yb and 0.00 eV for Cd, in equilibrium with solid ZnS from the Materials Project and solid YbS from the Materials Project. Where the energy is below zero, the defect would form until it had moved the Fermi level. These energies put the crystal 20 meV per atom above its competing phases, which is within the functional's error, so the chemical potentials are those at which those phases coexist.", "At a charge of +1 the defect can capture an electron from the conduction-band bottom, which frees 1.40 eV. Its luminescence isn't settled, since its levels aren't, so these numbers are only for information. The atoms then move, by 1.1 amu^½ Å in mass-weighted distance, and give 0.21 eV to phonons, so the emission peaks at 1.19 eV. Of that relaxation, 0.12 eV is the correction for the cell's size, mostly for the ions' polarisation beyond it. The motion and its forces are only those within the cell. By the forces that set off that motion, the phonons' mean energy is 35 meV, and so the Huang–Rhys factor is 6.0. That makes the band 0.20 eV wide at half its height in the cold, and 0.26 eV at 300 K. The two states' parabolas cross 1.7 eV up, which is the classical barrier to capture without light. Any error in HSE06's gap passes into these energies.", "At a charge of +4 and +1 at least one starting structure didn't settle, or rearranged the whole cell, and is left out. Where Yb has a partly filled d or f shell, its levels are less sure, since r²SCAN misplaces such a shell.", "The remaining notes are on the crystal's structure and ground state.", "Another structure of this formula, one built by analogy in space group I-42d, lies 12 meV per atom below the crystal."]}, "run_times": {"this_property": ["Our DFT code, r²SCAN single point (4 atoms, 96 k-points): 2 s on 4 vCPUs (Intel Xeon).", "Our DFT code, HSE06 single point (4 atoms, 108 k-points): 6 s on 16 vCPUs (Intel Xeon).", "Our DFT code, r²SCAN single point with band energies (4 atoms, 216 k-points, bands at 4 k-points): 4 s on 4 vCPUs (Intel Xeon).", "Our DFT code, r²SCAN DFPT Γ-point phonons, permittivity and Born charges with their ground state (4 atoms, 150 k-points, 600-point k-mesh for the field's response in a reduced basis): 1.7 min on 4 vCPUs (Intel Xeon).", "pydefect, finite-size charge corrections, 18 runs: 2 to 4 s each on 4 vCPUs (AMD EPYC), summing to 41 s.", "Its runs, timed or not, include those on the perfect crystal, and any on an element, but not those behind its hull of competing phases."]}}